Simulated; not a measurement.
{"formula": "K2Zn(NH2)4", "space_group": "P-1", "property": "Seebeck coefficient against doping and temperature", "of": {"carriers": "electrons"}, "method": {"name": "Boltzmann equation at a constant relaxation time, on r²SCAN's bands with spin–orbit coupling", "program": "The DFT code and BoltzTraP2 26.3.1", "known_error": "In our only tests with gaps over 1 eV in r²SCAN, on three oxides and TiCoSb, whose gaps reach 2.2 eV, it fell short of all 14 measured coefficients, typically by a third."}, "notes": ["BoltzTraP2 interpolated the bands from 275 k-points that symmetry leaves distinct, and misses further points near the edges by about 1 meV.", "Each mass is that of one parabolic band with as many electrons and the same conductivity or Seebeck coefficient.", "The values without an axis are for grains of all orientations side by side. In so low a symmetry the axes are the conductivity's principal ones, which are found anew at each doping and temperature.", "While one sign of carrier conducts, the coefficient depends on how the relaxation time changes with energy, and not on its length. The second set of values has scattering in proportion to the density of states, which in doped crystals missed measurements by more, nearly always falling short, and sometimes had the wrong sign.", "The highest power factor is sought among the dopings of 10¹⁷ to 10²¹ per cm³ that give the coefficient the carriers' own sign, and leave the Fermi level within 0.5 eV of the gap.", "Doping only moves the Fermi level in the static crystal's bands, which is crude at 10²¹ per cm³. Phonon drag and polarons are left out, and whether the crystal can be so doped or so heated isn't calculated.", "The remaining notes are on the crystal's structure and ground state.", "The gap in r²SCAN is typically 20 to 30% too narrow, by our tests."], "caution": "Some of these results are doubtful; see the notes after them.", "structure": {"cell": {"a": 6.688, "b": 7.427, "c": 7.888, "alpha": 72.67, "beta": 84.77, "gamma": 63.98}, "sites": [["K", "2i", 0.2036, 0.0639, 0.3203], ["K", "2i", 0.2499, 0.0026, 0.8654], ["Zn", "2i", 0.2845, 0.6003, 0.2306], ["N", "2i", 0.0744, 0.7262, 0.415], ["N", "2i", 0.0986, 0.694, 0.0024], ["N", "2i", 0.4601, 0.2812, 0.3323], ["N", "2i", 0.5039, 0.7343, 0.1812], ["H", "2i", 0.0311, 0.344, 0.5549], ["H", "2i", -0.0027, 0.6196, 0.0349], ["H", "2i", 0.1784, 0.6537, 0.5262], ["H", "2i", 0.2086, 0.6141, 0.9226], ["H", "2i", 0.3886, 0.3484, 0.7098], ["H", "2i", 0.3843, 0.7308, 0.6517], ["H", "2i", 0.4115, 0.2531, 0.4604], ["H", "2i", 0.3995, 0.317, 0.9179]], "relaxed_in": "r²SCAN", "starting_structure": "a calculated one from the Materials Project"}, "values": {"net_doping_per_cm3": [1e+18, 1e+19, 1e+20, 1e+21], "seebeck_coefficient_microvolt_per_K": {"300 K": [-390, -200, -62, null], "600 K": [-480, -285, -115, null], "900 K": [-534, -338, -156, null]}, "seebeck_coefficient_with_scattering_by_density_of_states_microvolt_per_K": {"300 K": [-340, -158, -39, null], "600 K": [-430, -237, -78, null], "900 K": [-482, -287, -111, null]}, "seebeck_coefficient_by_axis_microvolt_per_K": {"best conducting": {"300 K": [-389, -199, -62, null], "600 K": [-479, -284, -115, null], "900 K": [-534, -337, -157, null]}, "second": {"300 K": [-390, -201, -62, null], "600 K": [-480, -285, -114, null], "900 K": [-533, -336, -153, null]}, "third": {"300 K": [-390, -201, -63, null], "600 K": [-482, -287, -117, null], "900 K": [-536, -340, -158, null]}}, "conductivity_over_relaxation_time_1e18_per_ohm_m_s": {"300 K": [0.062, 0.61, 5.8, null], "600 K": [0.06, 0.59, 5.7, null], "900 K": [0.058, 0.57, 5.5, null]}, "conductivity_over_relaxation_time_by_axis_1e18_per_ohm_m_s": {"best conducting": {"300 K": [0.066, 0.65, 6.1, null], "600 K": [0.063, 0.62, 5.9, null], "900 K": [0.06, 0.6, 5.8, null]}, "second": {"300 K": [0.063, 0.63, 5.9, null], "600 K": [0.061, 0.61, 5.8, null], "900 K": [0.059, 0.59, 5.6, null]}, "third": {"300 K": [0.057, 0.56, 5.4, null], "600 K": [0.055, 0.55, 5.3, null], "900 K": [0.053, 0.53, 5.2, null]}}, "fermi_level_above_the_conduction_band_bottom_eV": {"300 K": [-0.05, 0.02, 0.17, null], "600 K": [-0.16, -0.03, 0.15, null], "900 K": [-0.29, -0.1, 0.13, null]}, "conductivity_mass_in_electron_masses": {"300 K": [0.46, 0.46, 0.49, null], "600 K": [0.47, 0.47, 0.5, null], "900 K": [0.49, 0.49, 0.51, null]}, "seebeck_mass_in_electron_masses": {"300 K": [0.45, 0.45, 0.46, null], "600 K": [0.45, 0.45, 0.46, null], "900 K": [0.46, 0.46, 0.46, null]}, "highest_power_factor_over_relaxation_time_1e10_W_per_m_K2_s": {"300 K": 2.8, "600 K": 7.6, "900 K": 14}, "doping_at_that_power_factor_per_cm3": {"300 K": 3e+19, "600 K": 7e+19, "900 K": 1e+20}, "seebeck_coefficient_at_that_power_factor_microvolt_per_K": {"300 K": -134, "600 K": -134, "900 K": -136}, "gap_of_these_bands_eV": 2.54}, "ground_state": {"method": "r²SCAN", "program": "dft", "energy_above_hull_meV_per_atom": 0, "magnetic_order": "none"}, "notes_on_the_results": {"notes": ["The bands have a gap of 2.54 eV, against a gap of 2.54 eV without spin–orbit coupling.", "Within 0.3 eV of their bottom, the conduction bands have minima at Γ (one valley).", "A null Seebeck coefficient at one doping is where the Fermi level would lie over 0.5 eV beyond the gap, which wasn't calculated."]}, "run_times": {"this_property": ["r²SCAN+SOC single point with band energies, 3 runs (30 atoms, 36 k-points): from 32 s (bands at 61 k-points) to 57 s (bands at 167 k-points) on 16 vCPUs (AMD EPYC), summing to 2.1 min.", "BoltzTraP2, band interpolation and Boltzmann transport (30 atoms, 7 bands, 275 irreducible k-points): 4 s on 4 vCPUs (Intel Xeon).", "BoltzTraP2, band interpolation and search for valleys (30 atoms, 7 bands, 275 irreducible k-points): 3 s on 4 vCPUs (Intel Xeon).", "Together these used 34 vCPU-minutes."]}}